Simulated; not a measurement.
{"series": "In on the Hf site of amorphous HfO₂ in a stack of amorphous HfO₂ on amorphous InGaZnO₄, by its depth at interface 2, amorphous InGaZnO₄ over amorphous HfO₂", "what_changes": "its depth, and with it the local bonds and strain, and the potential of any built-in field, which in a glass is an accident of this small cell", "about": "These values are gathered from the members' own records, and the series may have further members that aren't given here. A pair of members is compared in the methods that have both. The methods disagree on it if two put it in opposite orders, each by more than any stated margin, and it's otherwise too close to tell if one is within that margin. Signs are counted likewise. A percentage is null where the mean size is within the margin. Agreement between methods doesn't show that they're right.", "quantities": [{"quantity": "the level +1/0, in eV over the valence edge of amorphous InGaZnO₄", "methods_and_checks": ["Plane-wave PAW DFT, with waves that fade out about a cutoff of 510 eV and end at 561, the one k-point (¼, ¼, ¼) and 0.01 eV of Gaussian smearing. The meta-GGA r²SCAN and the screened hybrid HSE06 each relaxed all the atoms, at a fixed lattice. Each cell is a periodic stack of 200 to 350 atoms or so, and a charge's images are corrected for in a model of layered dielectrics. Each charge has the lowest form that a search found near that site with the charge kept at the defect. Where a level lies outside the stack's gap, one of its charges is only metastable, and may lie several eV over a form that gives its carrier to the bands. A layer's band edges are calculated apart, in the same functional on a k-mesh, and lined up by the potential at its inner atoms. They are the bulk material's, and lack a thin layer's confinement, though a monolayer's are those of the lone sheet. A crystal's have r²SCAN's shift from spin–orbit coupling, which nothing else has, and a glass's lie in the tails of its bands. Against 10 measured levels of dangling bonds at Si and SiC under SiO₂, HSE06 was 0.58 eV off on average (28% of the gap). That failed our check, as it did no better between like cases than predicting no change. On Si its +1/0 levels were on average 0.31 eV too low (28%), and its 0/−1 levels 0.13 eV too high (12%). On SiC those of a C adatom over a second-layer C, which may not be the measured centre, were 2.01 eV too high (62%). Against 46 measured levels of main-group defects in bulk crystals, placed in the middle of such stacks' channels, HSE06 gave a value for 43, and was 0.13 eV off on average (7% of the gap). That missed our marks, but beat predicting no change between like cases. Against 24 measured levels of transition metals placed likewise, HSE06 was 0.18 eV off on average (13% of the gap). That passed our check. Against 9 measured levels in insulators, which are less surely assigned, HSE06 gave a value for 7, and was 0.54 eV off on average (8% of the insulator's calculated gap), mostly too low. That missed our marks, but beat predicting no change between like cases. Against 36 measured valence offsets at insulators, HSE06 was 0.73 eV off on average (36% of their size), mostly too low. That missed our marks, but beat predicting no change between like cases. HSE06's isotropic hyperfine couplings were a median of 22% from 9 measured ones. That missed our marks, but beat predicting no change between like cases."], "members": [{"member": "5.7 Å into the amorphous HfO₂ from interface 2, amorphous InGaZnO₄ over amorphous HfO₂ (at Hf153, which was bonded to seven O)", "note": "In HSE06 these two charges are never the lowest together. In HSE06's charge +1 the stack's own anions have bonded to each other (O184–O202), which takes two holes. A level that makes such a bond may be the stack's own, and the search reaches it beside only some defects.", "HSE06": 1.75, "HISS": 2.26, "TASK": 0.58, "r²SCAN": 0.64}, {"member": "2.1 Å into the amorphous HfO₂ from interface 2, amorphous InGaZnO₄ over amorphous HfO₂ (at Hf151, which was bonded to six O)", "note": "In HSE06 these two charges are never the lowest together. In HSE06's charge +1 the stack's own anions have bonded to each other (O61–O207), which takes two holes. A level that makes such a bond may be the stack's own, and the search reaches it beside only some defects. A cell of twice the area moves HSE06's energy of charge +1 by -0.47 eV, so the values aren't converged to better than that. In a cell of twice the area, charge +1 relaxed to other bonds, which is part of its change there.", "HSE06": 1.47, "HISS": 1.95, "TASK": 0.23}, {"member": "1.4 Å into the amorphous HfO₂ from interface 2, amorphous InGaZnO₄ over amorphous HfO₂ (at Hf149, which was bonded to six O)", "note": "In HSE06 these two charges are never the lowest together. In HSE06 these atoms have left their sites in the clean stack, by up to 2.3 Å: in charge +2 and +1, O183. The energies and levels of such a charge include that rearrangement. In HSE06's charge +2 and +1 the stack's own anions have bonded to each other (O183–O199), which takes two holes. A level that makes such a bond may be the stack's own, and the search reaches it beside only some defects. ", "HSE06": 2.06, "HISS": 2.52, "TASK": 0.95, "r²SCAN": 0.91}, {"member": "0.6 Å into the amorphous HfO₂ from interface 2, amorphous InGaZnO₄ over amorphous HfO₂ (at Hf155, which was bonded to eight O)", "note": "In HSE06 these two charges are never the lowest together. In HSE06's charge +1 the stack's own anions have bonded to each other (O238–O256), which takes two holes. A level that makes such a bond may be the stack's own, and the search reaches it beside only some defects. In a cell of twice the area, charge +1 relaxed to other bonds, which is part of its change there.", "HSE06": 1.55, "HISS": 2.13, "TASK": 0.34, "r²SCAN": 0.4}], "agreement": {"margin": 0.05, "HISS against HSE06": {"on_each_member's_sign": {"agree": 4, "disagree": 0}, "on_each_pair's_order": {"agree": 6, "disagree": 0}, "mean_difference": 0.507, "mean_absolute_difference_as_percent_of_the_mean_size": 29.7, "mean_absolute_difference_in_changes_between_members_as_percent_of_their_mean_size": 19.8}, "TASK against HSE06": {"on_each_member's_sign": {"agree": 4, "disagree": 0}, "on_each_pair's_order": {"agree": 6, "disagree": 0}, "mean_difference": -1.18, "mean_absolute_difference_as_percent_of_the_mean_size": 69.3, "mean_absolute_difference_in_changes_between_members_as_percent_of_their_mean_size": 21.8}, "r²SCAN against HSE06": {"on_each_member's_sign": {"agree": 3, "disagree": 0}, "on_each_pair's_order": {"agree": 3, "disagree": 0}, "mean_difference": -1.14, "mean_absolute_difference_as_percent_of_the_mean_size": 63.6, "mean_absolute_difference_in_changes_between_members_as_percent_of_their_mean_size": 7.8}}}, {"quantity": "the level +1/−1, in eV over the valence edge of amorphous InGaZnO₄", "methods_and_checks": ["Plane-wave PAW DFT, with waves that fade out about a cutoff of 510 eV and end at 561, the one k-point (¼, ¼, ¼) and 0.01 eV of Gaussian smearing. The meta-GGA r²SCAN and the screened hybrid HSE06 each relaxed all the atoms, at a fixed lattice. Each cell is a periodic stack of 200 to 350 atoms or so, and a charge's images are corrected for in a model of layered dielectrics. Each charge has the lowest form that a search found near that site with the charge kept at the defect. Where a level lies outside the stack's gap, one of its charges is only metastable, and may lie several eV over a form that gives its carrier to the bands. A layer's band edges are calculated apart, in the same functional on a k-mesh, and lined up by the potential at its inner atoms. They are the bulk material's, and lack a thin layer's confinement, though a monolayer's are those of the lone sheet. A crystal's have r²SCAN's shift from spin–orbit coupling, which nothing else has, and a glass's lie in the tails of its bands. Against 10 measured levels of dangling bonds at Si and SiC under SiO₂, HSE06 was 0.58 eV off on average (28% of the gap). That failed our check, as it did no better between like cases than predicting no change. On Si its +1/0 levels were on average 0.31 eV too low (28%), and its 0/−1 levels 0.13 eV too high (12%). On SiC those of a C adatom over a second-layer C, which may not be the measured centre, were 2.01 eV too high (62%). Against 46 measured levels of main-group defects in bulk crystals, placed in the middle of such stacks' channels, HSE06 gave a value for 43, and was 0.13 eV off on average (7% of the gap). That missed our marks, but beat predicting no change between like cases. Against 24 measured levels of transition metals placed likewise, HSE06 was 0.18 eV off on average (13% of the gap). That passed our check. Against 9 measured levels in insulators, which are less surely assigned, HSE06 gave a value for 7, and was 0.54 eV off on average (8% of the insulator's calculated gap), mostly too low. That missed our marks, but beat predicting no change between like cases. Against 36 measured valence offsets at insulators, HSE06 was 0.73 eV off on average (36% of their size), mostly too low. That missed our marks, but beat predicting no change between like cases. HSE06's isotropic hyperfine couplings were a median of 22% from 9 measured ones. That missed our marks, but beat predicting no change between like cases."], "members": [{"member": "5.7 Å into the amorphous HfO₂ from interface 2, amorphous InGaZnO₄ over amorphous HfO₂ (at Hf153, which was bonded to seven O)", "note": "In HSE06's charge +1 the stack's own anions have bonded to each other (O184–O202), which takes two holes. A level that makes such a bond may be the stack's own, and the search reaches it beside only some defects.", "HSE06": 1.49, "HISS": 1.98, "TASK": 0.46, "r²SCAN": 0.56}, {"member": "2.1 Å into the amorphous HfO₂ from interface 2, amorphous InGaZnO₄ over amorphous HfO₂ (at Hf151, which was bonded to six O)", "note": "In HSE06's charge +1 the stack's own anions have bonded to each other (O61–O207), which takes two holes. A level that makes such a bond may be the stack's own, and the search reaches it beside only some defects. A cell of twice the area moves HSE06's energy of charge +1 by -0.47 eV, so the values aren't converged to better than that. In a cell of twice the area, charge +1 relaxed to other bonds, which is part of its change there.", "HSE06": 1.28, "HISS": 1.79, "TASK": 0.21}, {"member": "1.4 Å into the amorphous HfO₂ from interface 2, amorphous InGaZnO₄ over amorphous HfO₂ (at Hf149, which was bonded to six O)", "note": "In HSE06 these atoms have left their sites in the clean stack, by up to 2.3 Å: in charge +2 and +1, O183. The energies and levels of such a charge include that rearrangement. In HSE06's charge +2 and +1 the stack's own anions have bonded to each other (O183–O199), which takes two holes. A level that makes such a bond may be the stack's own, and the search reaches it beside only some defects. ", "HSE06": 1.81, "HISS": 2.31, "TASK": 0.78, "r²SCAN": 0.84}, {"member": "0.6 Å into the amorphous HfO₂ from interface 2, amorphous InGaZnO₄ over amorphous HfO₂ (at Hf155, which was bonded to eight O)", "note": "In HSE06's charge +1 the stack's own anions have bonded to each other (O238–O256), which takes two holes. A level that makes such a bond may be the stack's own, and the search reaches it beside only some defects. In a cell of twice the area, charge +1 relaxed to other bonds, which is part of its change there.", "HSE06": 1.45, "HISS": 1.93, "TASK": 0.4, "r²SCAN": 0.51}], "agreement": {"margin": 0.05, "HISS against HSE06": {"on_each_member's_sign": {"agree": 4, "disagree": 0}, "on_each_pair's_order": {"agree": 5, "disagree": 0, "too_close_to_tell": 1}, "mean_difference": 0.495, "mean_absolute_difference_as_percent_of_the_mean_size": 32.8, "mean_absolute_difference_in_changes_between_members_as_percent_of_their_mean_size": 6.1}, "TASK against HSE06": {"on_each_member's_sign": {"agree": 4, "disagree": 0}, "on_each_pair's_order": {"agree": 5, "disagree": 0, "too_close_to_tell": 1}, "mean_difference": -1.04, "mean_absolute_difference_as_percent_of_the_mean_size": 69.3, "mean_absolute_difference_in_changes_between_members_as_percent_of_their_mean_size": 8.6}, "r²SCAN against HSE06": {"on_each_member's_sign": {"agree": 3, "disagree": 0}, "on_each_pair's_order": {"agree": 2, "disagree": 0, "too_close_to_tell": 1}, "mean_difference": -0.947, "mean_absolute_difference_as_percent_of_the_mean_size": 59.8, "mean_absolute_difference_in_changes_between_members_as_percent_of_their_mean_size": 11.1}}}, {"quantity": "the level 0/−1, in eV over the valence edge of amorphous InGaZnO₄", "methods_and_checks": ["Plane-wave PAW DFT, with waves that fade out about a cutoff of 510 eV and end at 561, the one k-point (¼, ¼, ¼) and 0.01 eV of Gaussian smearing. The meta-GGA r²SCAN and the screened hybrid HSE06 each relaxed all the atoms, at a fixed lattice. Each cell is a periodic stack of 200 to 350 atoms or so, and a charge's images are corrected for in a model of layered dielectrics. Each charge has the lowest form that a search found near that site with the charge kept at the defect. Where a level lies outside the stack's gap, one of its charges is only metastable, and may lie several eV over a form that gives its carrier to the bands. A layer's band edges are calculated apart, in the same functional on a k-mesh, and lined up by the potential at its inner atoms. They are the bulk material's, and lack a thin layer's confinement, though a monolayer's are those of the lone sheet. A crystal's have r²SCAN's shift from spin–orbit coupling, which nothing else has, and a glass's lie in the tails of its bands. Against 10 measured levels of dangling bonds at Si and SiC under SiO₂, HSE06 was 0.58 eV off on average (28% of the gap). That failed our check, as it did no better between like cases than predicting no change. On Si its +1/0 levels were on average 0.31 eV too low (28%), and its 0/−1 levels 0.13 eV too high (12%). On SiC those of a C adatom over a second-layer C, which may not be the measured centre, were 2.01 eV too high (62%). Against 46 measured levels of main-group defects in bulk crystals, placed in the middle of such stacks' channels, HSE06 gave a value for 43, and was 0.13 eV off on average (7% of the gap). That missed our marks, but beat predicting no change between like cases. Against 24 measured levels of transition metals placed likewise, HSE06 was 0.18 eV off on average (13% of the gap). That passed our check. Against 9 measured levels in insulators, which are less surely assigned, HSE06 gave a value for 7, and was 0.54 eV off on average (8% of the insulator's calculated gap), mostly too low. That missed our marks, but beat predicting no change between like cases. Against 36 measured valence offsets at insulators, HSE06 was 0.73 eV off on average (36% of their size), mostly too low. That missed our marks, but beat predicting no change between like cases. HSE06's isotropic hyperfine couplings were a median of 22% from 9 measured ones. That missed our marks, but beat predicting no change between like cases."], "members": [{"member": "5.7 Å into the amorphous HfO₂ from interface 2, amorphous InGaZnO₄ over amorphous HfO₂ (at Hf153, which was bonded to seven O)", "note": "In HSE06 these two charges are never the lowest together. In HSE06's charge +1 the stack's own anions have bonded to each other (O184–O202), which takes two holes. A level that makes such a bond may be the stack's own, and the search reaches it beside only some defects.", "HSE06": 1.23, "HISS": 1.71, "TASK": 0.33, "r²SCAN": 0.48}, {"member": "2.1 Å into the amorphous HfO₂ from interface 2, amorphous InGaZnO₄ over amorphous HfO₂ (at Hf151, which was bonded to six O)", "note": "In HSE06 these two charges are never the lowest together. In HSE06's charge +1 the stack's own anions have bonded to each other (O61–O207), which takes two holes. A level that makes such a bond may be the stack's own, and the search reaches it beside only some defects. A cell of twice the area moves HSE06's energy of charge +1 by -0.47 eV, so the values aren't converged to better than that. In a cell of twice the area, charge +1 relaxed to other bonds, which is part of its change there.", "HSE06": 1.1, "HISS": 1.63, "TASK": 0.2}, {"member": "1.4 Å into the amorphous HfO₂ from interface 2, amorphous InGaZnO₄ over amorphous HfO₂ (at Hf149, which was bonded to six O)", "note": "In HSE06 these two charges are never the lowest together. In HSE06 these atoms have left their sites in the clean stack, by up to 2.3 Å: in charge +2 and +1, O183. The energies and levels of such a charge include that rearrangement. In HSE06's charge +2 and +1 the stack's own anions have bonded to each other (O183–O199), which takes two holes. A level that makes such a bond may be the stack's own, and the search reaches it beside only some defects. ", "HSE06": 1.56, "HISS": 2.1, "TASK": 0.61, "r²SCAN": 0.77}, {"member": "0.6 Å into the amorphous HfO₂ from interface 2, amorphous InGaZnO₄ over amorphous HfO₂ (at Hf155, which was bonded to eight O)", "note": "In HSE06 these two charges are never the lowest together. In HSE06's charge +1 the stack's own anions have bonded to each other (O238–O256), which takes two holes. A level that makes such a bond may be the stack's own, and the search reaches it beside only some defects. In a cell of twice the area, charge +1 relaxed to other bonds, which is part of its change there.", "HSE06": 1.35, "HISS": 1.73, "TASK": 0.47, "r²SCAN": 0.62}], "agreement": {"margin": 0.05, "HISS against HSE06": {"on_each_member's_sign": {"agree": 4, "disagree": 0}, "on_each_pair's_order": {"agree": 5, "disagree": 0, "too_close_to_tell": 1}, "mean_difference": 0.482, "mean_absolute_difference_as_percent_of_the_mean_size": 36.8, "mean_absolute_difference_in_changes_between_members_as_percent_of_their_mean_size": 35.3}, "TASK against HSE06": {"on_each_member's_sign": {"agree": 4, "disagree": 0}, "on_each_pair's_order": {"agree": 6, "disagree": 0}, "mean_difference": -0.908, "mean_absolute_difference_as_percent_of_the_mean_size": 69.3, "mean_absolute_difference_in_changes_between_members_as_percent_of_their_mean_size": 14.0}, "r²SCAN against HSE06": {"on_each_member's_sign": {"agree": 3, "disagree": 0}, "on_each_pair's_order": {"agree": 3, "disagree": 0}, "mean_difference": -0.757, "mean_absolute_difference_as_percent_of_the_mean_size": 54.8, "mean_absolute_difference_in_changes_between_members_as_percent_of_their_mean_size": 18.2}}}, {"quantity": "the formation energy of charge +1, in eV, with atoms exchanged with their elements and the Fermi level at the valence edge of amorphous InGaZnO₄", "methods_and_checks": ["Plane-wave PAW DFT, with waves that fade out about a cutoff of 510 eV and end at 561, the one k-point (¼, ¼, ¼) and 0.01 eV of Gaussian smearing. The meta-GGA r²SCAN and the screened hybrid HSE06 each relaxed all the atoms, at a fixed lattice. Each cell is a periodic stack of 200 to 350 atoms or so, and a charge's images are corrected for in a model of layered dielectrics. Each charge has the lowest form that a search found near that site with the charge kept at the defect. Where a level lies outside the stack's gap, one of its charges is only metastable, and may lie several eV over a form that gives its carrier to the bands. A layer's band edges are calculated apart, in the same functional on a k-mesh, and lined up by the potential at its inner atoms. They are the bulk material's, and lack a thin layer's confinement, though a monolayer's are those of the lone sheet. A crystal's have r²SCAN's shift from spin–orbit coupling, which nothing else has, and a glass's lie in the tails of its bands. Against 10 measured levels of dangling bonds at Si and SiC under SiO₂, HSE06 was 0.58 eV off on average (28% of the gap). That failed our check, as it did no better between like cases than predicting no change. On Si its +1/0 levels were on average 0.31 eV too low (28%), and its 0/−1 levels 0.13 eV too high (12%). On SiC those of a C adatom over a second-layer C, which may not be the measured centre, were 2.01 eV too high (62%). Against 46 measured levels of main-group defects in bulk crystals, placed in the middle of such stacks' channels, HSE06 gave a value for 43, and was 0.13 eV off on average (7% of the gap). That missed our marks, but beat predicting no change between like cases. Against 24 measured levels of transition metals placed likewise, HSE06 was 0.18 eV off on average (13% of the gap). That passed our check. Against 9 measured levels in insulators, which are less surely assigned, HSE06 gave a value for 7, and was 0.54 eV off on average (8% of the insulator's calculated gap), mostly too low. That missed our marks, but beat predicting no change between like cases. Against 36 measured valence offsets at insulators, HSE06 was 0.73 eV off on average (36% of their size), mostly too low. That missed our marks, but beat predicting no change between like cases. HSE06's isotropic hyperfine couplings were a median of 22% from 9 measured ones. That missed our marks, but beat predicting no change between like cases."], "members": [{"member": "5.7 Å into the amorphous HfO₂ from interface 2, amorphous InGaZnO₄ over amorphous HfO₂ (at Hf153, which was bonded to seven O)", "note": "In HSE06's charge +1 the stack's own anions have bonded to each other (O184–O202), which takes two holes. A level that makes such a bond may be the stack's own, and the search reaches it beside only some defects.", "HSE06": 6.22, "HISS": 5.99, "r²SCAN": 7.06}, {"member": "2.1 Å into the amorphous HfO₂ from interface 2, amorphous InGaZnO₄ over amorphous HfO₂ (at Hf151, which was bonded to six O)", "note": "In HSE06's charge +1 the stack's own anions have bonded to each other (O61–O207), which takes two holes. A level that makes such a bond may be the stack's own, and the search reaches it beside only some defects. A cell of twice the area moves HSE06's energy of charge +1 by -0.47 eV, so the values aren't converged to better than that. In a cell of twice the area, charge +1 relaxed to other bonds, which is part of its change there.", "HSE06": 6.38, "HISS": 6.09}, {"member": "1.4 Å into the amorphous HfO₂ from interface 2, amorphous InGaZnO₄ over amorphous HfO₂ (at Hf149, which was bonded to six O)", "note": "In HSE06 these atoms have left their sites in the clean stack, by up to 2.3 Å: in charge +2 and +1, O183. The energies and levels of such a charge include that rearrangement. In HSE06's charge +2 and +1 the stack's own anions have bonded to each other (O183–O199), which takes two holes. A level that makes such a bond may be the stack's own, and the search reaches it beside only some defects. ", "HSE06": 5.67, "HISS": 5.46, "r²SCAN": 6.55}, {"member": "0.6 Å into the amorphous HfO₂ from interface 2, amorphous InGaZnO₄ over amorphous HfO₂ (at Hf155, which was bonded to eight O)", "note": "In HSE06's charge +1 the stack's own anions have bonded to each other (O238–O256), which takes two holes. A level that makes such a bond may be the stack's own, and the search reaches it beside only some defects. In a cell of twice the area, charge +1 relaxed to other bonds, which is part of its change there.", "HSE06": 6.43, "HISS": 6.21, "r²SCAN": 7.27}], "agreement": {"margin": 0.05, "all methods": {"on_each_member's_sign": {"agree": 4, "disagree": 0}, "on_each_pair's_order": {"agree": 5, "disagree": 0, "too_close_to_tell": 1}}, "HISS against HSE06": {"on_each_member's_sign": {"agree": 4, "disagree": 0}, "on_each_pair's_order": {"agree": 5, "disagree": 0, "too_close_to_tell": 1}, "mean_difference": -0.237, "mean_absolute_difference_as_percent_of_the_mean_size": 3.8, "mean_absolute_difference_in_changes_between_members_as_percent_of_their_mean_size": 10.2}, "r²SCAN against HSE06": {"on_each_member's_sign": {"agree": 3, "disagree": 0}, "on_each_pair's_order": {"agree": 3, "disagree": 0}, "mean_difference": 0.853, "mean_absolute_difference_as_percent_of_the_mean_size": 14.0, "mean_absolute_difference_in_changes_between_members_as_percent_of_their_mean_size": 5.3}}}, {"quantity": "the formation energy of charge 0, in eV, with atoms exchanged with their elements", "methods_and_checks": ["Plane-wave PAW DFT, with waves that fade out about a cutoff of 510 eV and end at 561, the one k-point (¼, ¼, ¼) and 0.01 eV of Gaussian smearing. The meta-GGA r²SCAN and the screened hybrid HSE06 each relaxed all the atoms, at a fixed lattice. Each cell is a periodic stack of 200 to 350 atoms or so, and a charge's images are corrected for in a model of layered dielectrics. Each charge has the lowest form that a search found near that site with the charge kept at the defect. Where a level lies outside the stack's gap, one of its charges is only metastable, and may lie several eV over a form that gives its carrier to the bands. A layer's band edges are calculated apart, in the same functional on a k-mesh, and lined up by the potential at its inner atoms. They are the bulk material's, and lack a thin layer's confinement, though a monolayer's are those of the lone sheet. A crystal's have r²SCAN's shift from spin–orbit coupling, which nothing else has, and a glass's lie in the tails of its bands. Against 10 measured levels of dangling bonds at Si and SiC under SiO₂, HSE06 was 0.58 eV off on average (28% of the gap). That failed our check, as it did no better between like cases than predicting no change. On Si its +1/0 levels were on average 0.31 eV too low (28%), and its 0/−1 levels 0.13 eV too high (12%). On SiC those of a C adatom over a second-layer C, which may not be the measured centre, were 2.01 eV too high (62%). Against 46 measured levels of main-group defects in bulk crystals, placed in the middle of such stacks' channels, HSE06 gave a value for 43, and was 0.13 eV off on average (7% of the gap). That missed our marks, but beat predicting no change between like cases. Against 24 measured levels of transition metals placed likewise, HSE06 was 0.18 eV off on average (13% of the gap). That passed our check. Against 9 measured levels in insulators, which are less surely assigned, HSE06 gave a value for 7, and was 0.54 eV off on average (8% of the insulator's calculated gap), mostly too low. That missed our marks, but beat predicting no change between like cases. Against 36 measured valence offsets at insulators, HSE06 was 0.73 eV off on average (36% of their size), mostly too low. That missed our marks, but beat predicting no change between like cases. HSE06's isotropic hyperfine couplings were a median of 22% from 9 measured ones. That missed our marks, but beat predicting no change between like cases."], "members": [{"member": "5.7 Å into the amorphous HfO₂ from interface 2, amorphous InGaZnO₄ over amorphous HfO₂ (at Hf153, which was bonded to seven O)", "note": "In HSE06's charge +1 the stack's own anions have bonded to each other (O184–O202), which takes two holes. A level that makes such a bond may be the stack's own, and the search reaches it beside only some defects.", "HSE06": 7.97, "HISS": 8.25, "r²SCAN": 7.71}, {"member": "2.1 Å into the amorphous HfO₂ from interface 2, amorphous InGaZnO₄ over amorphous HfO₂ (at Hf151, which was bonded to six O)", "note": "In HSE06's charge +1 the stack's own anions have bonded to each other (O61–O207), which takes two holes. A level that makes such a bond may be the stack's own, and the search reaches it beside only some defects. A cell of twice the area moves HSE06's energy of charge +1 by -0.47 eV, so the values aren't converged to better than that. In a cell of twice the area, charge +1 relaxed to other bonds, which is part of its change there.", "HSE06": 7.84, "HISS": 8.04}, {"member": "1.4 Å into the amorphous HfO₂ from interface 2, amorphous InGaZnO₄ over amorphous HfO₂ (at Hf149, which was bonded to six O)", "note": "In HSE06 these atoms have left their sites in the clean stack, by up to 2.3 Å: in charge +2 and +1, O183. The energies and levels of such a charge include that rearrangement. In HSE06's charge +2 and +1 the stack's own anions have bonded to each other (O183–O199), which takes two holes. A level that makes such a bond may be the stack's own, and the search reaches it beside only some defects. ", "HSE06": 7.73, "HISS": 7.98, "r²SCAN": 7.46}, {"member": "0.6 Å into the amorphous HfO₂ from interface 2, amorphous InGaZnO₄ over amorphous HfO₂ (at Hf155, which was bonded to eight O)", "note": "In HSE06's charge +1 the stack's own anions have bonded to each other (O238–O256), which takes two holes. A level that makes such a bond may be the stack's own, and the search reaches it beside only some defects. In a cell of twice the area, charge +1 relaxed to other bonds, which is part of its change there.", "HSE06": 7.98, "HISS": 8.34, "r²SCAN": 7.67}], "agreement": {"margin": 0.05, "all methods": {"on_each_member's_sign": {"agree": 4, "disagree": 0}, "on_each_pair's_order": {"agree": 5, "disagree": 0, "too_close_to_tell": 1}}, "HISS against HSE06": {"on_each_member's_sign": {"agree": 4, "disagree": 0}, "on_each_pair's_order": {"agree": 5, "disagree": 0, "too_close_to_tell": 1}, "mean_difference": 0.272, "mean_absolute_difference_as_percent_of_the_mean_size": 3.5, "mean_absolute_difference_in_changes_between_members_as_percent_of_their_mean_size": 58.0}, "r²SCAN against HSE06": {"on_each_member's_sign": {"agree": 3, "disagree": 0}, "on_each_pair's_order": {"agree": 2, "disagree": 0, "too_close_to_tell": 1}, "mean_difference": -0.28, "mean_absolute_difference_as_percent_of_the_mean_size": 3.5, "mean_absolute_difference_in_changes_between_members_as_percent_of_their_mean_size": 20.0}}}, {"quantity": "the formation energy of charge −1, in eV, with atoms exchanged with their elements and the Fermi level at the valence edge of amorphous InGaZnO₄", "methods_and_checks": ["Plane-wave PAW DFT, with waves that fade out about a cutoff of 510 eV and end at 561, the one k-point (¼, ¼, ¼) and 0.01 eV of Gaussian smearing. The meta-GGA r²SCAN and the screened hybrid HSE06 each relaxed all the atoms, at a fixed lattice. Each cell is a periodic stack of 200 to 350 atoms or so, and a charge's images are corrected for in a model of layered dielectrics. Each charge has the lowest form that a search found near that site with the charge kept at the defect. Where a level lies outside the stack's gap, one of its charges is only metastable, and may lie several eV over a form that gives its carrier to the bands. A layer's band edges are calculated apart, in the same functional on a k-mesh, and lined up by the potential at its inner atoms. They are the bulk material's, and lack a thin layer's confinement, though a monolayer's are those of the lone sheet. A crystal's have r²SCAN's shift from spin–orbit coupling, which nothing else has, and a glass's lie in the tails of its bands. Against 10 measured levels of dangling bonds at Si and SiC under SiO₂, HSE06 was 0.58 eV off on average (28% of the gap). That failed our check, as it did no better between like cases than predicting no change. On Si its +1/0 levels were on average 0.31 eV too low (28%), and its 0/−1 levels 0.13 eV too high (12%). On SiC those of a C adatom over a second-layer C, which may not be the measured centre, were 2.01 eV too high (62%). Against 46 measured levels of main-group defects in bulk crystals, placed in the middle of such stacks' channels, HSE06 gave a value for 43, and was 0.13 eV off on average (7% of the gap). That missed our marks, but beat predicting no change between like cases. Against 24 measured levels of transition metals placed likewise, HSE06 was 0.18 eV off on average (13% of the gap). That passed our check. Against 9 measured levels in insulators, which are less surely assigned, HSE06 gave a value for 7, and was 0.54 eV off on average (8% of the insulator's calculated gap), mostly too low. That missed our marks, but beat predicting no change between like cases. Against 36 measured valence offsets at insulators, HSE06 was 0.73 eV off on average (36% of their size), mostly too low. That missed our marks, but beat predicting no change between like cases. HSE06's isotropic hyperfine couplings were a median of 22% from 9 measured ones. That missed our marks, but beat predicting no change between like cases."], "members": [{"member": "5.7 Å into the amorphous HfO₂ from interface 2, amorphous InGaZnO₄ over amorphous HfO₂ (at Hf153, which was bonded to seven O)", "note": "In HSE06's charge +1 the stack's own anions have bonded to each other (O184–O202), which takes two holes. A level that makes such a bond may be the stack's own, and the search reaches it beside only some defects.", "HSE06": 9.21, "HISS": 9.96, "r²SCAN": 8.18}, {"member": "2.1 Å into the amorphous HfO₂ from interface 2, amorphous InGaZnO₄ over amorphous HfO₂ (at Hf151, which was bonded to six O)", "note": "In HSE06's charge +1 the stack's own anions have bonded to each other (O61–O207), which takes two holes. A level that makes such a bond may be the stack's own, and the search reaches it beside only some defects. A cell of twice the area moves HSE06's energy of charge +1 by -0.47 eV, so the values aren't converged to better than that. In a cell of twice the area, charge +1 relaxed to other bonds, which is part of its change there.", "HSE06": 8.94, "HISS": 9.67, "r²SCAN": 7.91}, {"member": "1.4 Å into the amorphous HfO₂ from interface 2, amorphous InGaZnO₄ over amorphous HfO₂ (at Hf149, which was bonded to six O)", "note": "In HSE06 these atoms have left their sites in the clean stack, by up to 2.3 Å: in charge +2 and +1, O183. The energies and levels of such a charge include that rearrangement. In HSE06's charge +2 and +1 the stack's own anions have bonded to each other (O183–O199), which takes two holes. A level that makes such a bond may be the stack's own, and the search reaches it beside only some defects. ", "HSE06": 9.29, "HISS": 10.08, "r²SCAN": 8.22}, {"member": "0.6 Å into the amorphous HfO₂ from interface 2, amorphous InGaZnO₄ over amorphous HfO₂ (at Hf155, which was bonded to eight O)", "note": "In HSE06's charge +1 the stack's own anions have bonded to each other (O238–O256), which takes two holes. A level that makes such a bond may be the stack's own, and the search reaches it beside only some defects. In a cell of twice the area, charge +1 relaxed to other bonds, which is part of its change there.", "HSE06": 9.33, "HISS": 10.07, "r²SCAN": 8.29}], "agreement": {"margin": 0.05, "all methods": {"on_each_member's_sign": {"agree": 4, "disagree": 0}, "on_each_pair's_order": {"agree": 4, "disagree": 0, "too_close_to_tell": 2}}, "HISS against HSE06": {"on_each_member's_sign": {"agree": 4, "disagree": 0}, "on_each_pair's_order": {"agree": 5, "disagree": 0, "too_close_to_tell": 1}, "mean_difference": 0.753, "mean_absolute_difference_as_percent_of_the_mean_size": 8.2, "mean_absolute_difference_in_changes_between_members_as_percent_of_their_mean_size": 15.2}, "r²SCAN against HSE06": {"on_each_member's_sign": {"agree": 4, "disagree": 0}, "on_each_pair's_order": {"agree": 4, "disagree": 0, "too_close_to_tell": 2}, "mean_difference": -1.04, "mean_absolute_difference_as_percent_of_the_mean_size": 11.3, "mean_absolute_difference_in_changes_between_members_as_percent_of_their_mean_size": 10.4}}}]}